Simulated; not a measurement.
{"formula": "Fe3Co4Ge2", "space_group": "P-3m1", "property": "surface energy and work function", "of": {"face": "(0 0 0 1)", "terminations": ["Ge, with Co at 0.86 Å and Fe at 1.66 Å beneath it as cut", "Co, with Fe at 0.79 Å and Fe at 1.72 Å beneath it as cut"]}, "method": {"name": "r²SCAN on a slab", "program": "dft", "known_error": "In our r²SCAN tests on four faces of Fe and Ni, work functions were 0.25 to 1.0 eV too low, and Fe's mean surface energy matched measurement; other magnets' are untested."}, "notes": ["The slab was started in the crystal's magnetic order, and no other was tried at the face.", "The surface stress is rough: in our test on one face of a metal, it went from 0.8 to 1.9 N/m with the mesh and the thickness.", "The moments are sizes, for each element's outermost atoms, however deep those lie. Each is within a sphere whose radius is about 0.4 of its atom's shortest bond, so a change in that bond at the face changes the value by that alone.", "The slab's two sides differ, so its energy and stress are their means, and any pair of numbers is in the order of the terminations.", "The slab is bare and stoichiometric. A learned potential (PET-OMat) chose its cut and starting positions, from which r²SCAN relaxed it, with its middle held. A reconstruction may have been missed, and no other thickness was tried.", "The remaining notes are on the crystal's structure and ground state.", "r²SCAN puts the magnetic metals Cr, Fe and Co too low in energy beside many of their compounds, so one that has been made can seem unstable, most of all where that element is among its competing phases.", "r²SCAN can give a metal moments that are too large, or that the real one lacks, and can choose the wrong order."], "values": {"mean_surface_energy_J_per_m2": 2.19, "work_function_eV": [4.93, 4.52], "mean_tensile_surface_stress_averaged_over_directions_N_per_m": 2.4, "outer_atoms_move_out_from_slab_middle_A": [{"Ge": -0.12}, {"Co": -0.22}], "moment_within_spheres_of_topmost_atoms_μB": [{"Co": 1.25, "Fe": 3.0}, {"Co": 2.11, "Fe": 2.75}], "their_moment_within_spheres_in_the_crystal_μB": [{"Co": 1.49, "Fe": 3.06}, {"Co": 1.67, "Fe": 2.87}]}, "structure": {"cell": {"a": 4.019, "c": 7.465}, "sites": [["Fe", "1a", 0, 0, 0], ["Fe", "2d", "1/3", "2/3", 0.4375], ["Co", "2c", 0, 0, 0.3322], ["Co", "2d", "1/3", "2/3", 0.1077], ["Ge", "2d", "1/3", "2/3", 0.7775]], "relaxed_in": "r²SCAN", "starting_structure": "a calculated one from the Alexandria database", "slab": {"atoms": 18, "thickness_A": 14.9, "surface_cell": {"a": 4.02, "b": 4.02, "gamma": 120.0}}}, "ground_state": {"method": "r²SCAN", "program": "dft", "energy_above_hull_meV_per_atom": 33, "magnetic_order": "ferromagnetic"}, "notes_on_the_results": {"notes": ["The cut breaks 28.6 Fe–Ge (2.54 to 2.82 Å), 21.5 Co–Co (2.86 Å), 21.5 Co–Ge (2.46 Å) and 14.3 Fe–Co (2.46 to 2.48 Å) bonds per nm², for the two new faces together.", "Another cut of this face gives 2.27 J/m², as the mean of its two sides."]}, "run_times": {"this_property": ["The learned potential PET-OMat, first guess at the structure, which DFT may not use (9 atoms): 7 s on 4 vCPUs (AMD EPYC).", "The learned potential PET-OMat, screening and relaxations of candidate slabs, 3 runs (at most 96 atoms): from 38 s (1 face) to 1.8 min (15 faces) on 16 vCPUs (Intel Xeon), summing to 3.2 min.", "r²SCAN relaxation in a fixed cell, 4 runs (spin-polarised, cell with vacuum): from 36 s (18 atoms, 81 k-points, 4 steps) to 5.0 min (36 atoms, 54 k-points, 5 steps) on 16 vCPUs, summing to 10 min.", "r²SCAN single point, 6 runs (spin-polarised): from 28 s (9 atoms, 1,764 k-points) to 9.0 min (36 atoms, 112 k-points, cell with vacuum) on 16 vCPUs, summing to 20 min.", "r²SCAN single point (27 atoms, 112 k-points, spin-polarised, cell with vacuum): 6 s on one H100 GPU.", "r²SCAN single point (9 atoms, 2,128 k-points, spin-polarised): 4.1 min on 4 vCPUs (AMD EPYC).", "Together these used 9.1 vCPU-hours and 6 s of an H100.", "These runs were for 4 cuts of its faces together."]}}